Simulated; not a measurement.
{"formula": "SnIrTe", "space_group": "P2_1/c", "property": "effective masses", "method": {"name": "r²SCAN without spin–orbit coupling or phonons, as the bare bands' conductivity masses, averaged over each edge's carriers at 300 K", "program": "The DFT code and BoltzTraP2 26.3.1", "known_error": "In our tests against HSE06 with spin–orbit coupling, r²SCAN's mean masses were 8% off for the electrons of 12 semiconductors and 13% off for the holes of nine, which were mostly too light."}, "notes": ["A carrier's mass is the harmonic mean over directions.", "The distance to the next band is the least at one k-point, among the states within 0.1 eV of the edge.", "Spin–orbit coupling on its heavy atoms can change the masses markedly.", "Coordinates of k are in the reciprocal axes of the conventional cell."], "caution": "The crystal's structure or ground state is in some doubt; see the notes after the results.", "values": {"electron_mass_mₑ": 0.62, "electron_masses_by_direction_mₑ": {"at 12° from [101]": 0.44, "along b": 0.64, "at 11° from [10−1]": 0.94}, "electron_density_of_states_mass_mₑ": 1.7, "effective_density_of_conduction_states_at_300_K_per_cm3": 5.6e+19, "conduction_bottom_at": "near k = (0.19, 0.42, 0.28)", "distance_to_the_next_conduction_band_eV": 0.0, "hole_mass_mₑ": 0.34, "hole_masses_by_direction_mₑ": {"at 12° from a": 0.17, "along b": 0.48, "at 12° from the normal to the ab plane": 0.92}, "hole_density_of_states_mass_mₑ": 0.49, "effective_density_of_valence_states_at_300_K_per_cm3": 8.5e+18, "valence_top_at": "zone-boundary point k = (0.5, 0, 0)", "distance_to_the_next_valence_band_eV": 0.29}, "structure": {"cell": {"a": 6.692, "b": 6.634, "c": 6.822, "beta": 115.48}, "sites": [["Sn", "4e", 0.1516, 0.1512, 0.3328], ["Ir", "4e", 0.2343, 0.5025, 0.2126], ["Te", "4e", 0.3449, 0.6271, 0.6254]], "relaxed_in": "r²SCAN", "starting_structure": "a calculated one from the Alexandria database"}, "ground_state": {"method": "r²SCAN", "program": "dft", "energy_above_hull_meV_per_atom": 2, "magnetic_order": "none"}, "notes_on_the_results": {"notes": ["The remaining notes are on the crystal's structure and ground state.", "Without spin–orbit coupling, a narrow gap in r²SCAN of a compound of Sb, Te, Hg or Tl can be too wide as well as too narrow."]}, "run_times": {"this_property": ["r²SCAN single point with band energies, 6 runs (12 atoms, 96 k-points): from 10 s (bands at 65 k-points) to 21 s (bands at 320 k-points) on 16 vCPUs (AMD EPYC), summing to 98 s.", "r²SCAN single point with band energies (12 atoms, 96 k-points, bands at 1 k-point): 18 s on 4 vCPUs (AMD EPYC).", "BoltzTraP2, band interpolation and Boltzmann transport (12 atoms, 4 bands, 660 irreducible k-points): 29 s on 4 vCPUs (AMD EPYC).", "Together these used 29 vCPU-minutes."]}}